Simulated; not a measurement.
{"film": "amorphous In₂O₃", "atoms_in_a_cell": {"In": 72, "O": 108}, "method": "Plane-wave PAW calculations in our DFT code, on periodic amorphous cells of about 72 metal atoms, which a learned potential quenched and r²SCAN relaxed. The other methods are single points there, and the nuclei are at rest. DD-PBE0 has 1/ε∞ of exact exchange, and HISS is a double range-separated hybrid. DD-RSH-CAM has Thomas and Fermi's range here, counting the d shells, which isn't fitted to ε(q) as the published method's is. In the gaps that share is 0.243 and that range 1.27 Å⁻¹, while for ε∞ DD-PBE0's share is 1.11 over r²SCAN's ε∞ of the cell. The structures are from the one k-point (¼, ¼, ¼), and the levels and masses from a 2×2×2 mesh that includes Γ. Permittivities are by perturbation theory, with the field on a shifted 2×2×2 mesh. The middle of the smooth cutoff is at 540 eV, or 510 in the hybrids and 570 in TASK, and the ageing's trials were at 330.", "film's_making": "The film is modelled by 7 cubic, periodic and stoichiometric cells of 180 atoms, with no surface and no hydrogen of their own. A learned potential cooled each from a melt, at 30 K/ps from 1,900 to 700 K, at no pressure. Most compositions were cooled more slowly, but those like this one then tend to crystallise. 5 more of this film's cells were dropped for beginning to crystallise. r²SCAN relaxed the cells to zero pressure, though a cube keeps a shear stress of about 1 GPa, and aged them: it put a vacancy (neutral, and +2) or a proton at each O, or a hydride beside each metal atom, relaxed, undid that and relaxed again, and kept any form that was over 0.04 eV lower with no O–O or metal–metal bond. A wider search can still find lower ones. A sputtered or ALD film isn't made so, and its structure may differ.", "definitions": "The gap is from the highest filled level to the lowest empty one. The former is a localised tail state, so it isn't a Tauc gap. An edge's zero is the electrostatic potential within 0.5 Å of the O nuclei, less the free atom's, as a mean. It depends on the PAW datasets, so only changes between films in one method mean anything. Those aren't band offsets, since the zero moves with O's neighbours, as a core level does. The mass is the mean of three at the conduction band's minimum, with no carriers. The ions' part is harmonic and at fixed strain, and one soft mode can raise it greatly, so a film's is its cells' median. A metal atom is bonded to each O within 2.65 Å for In, 2.4 for Ga and 2.5 for Zn. The number of atoms that a state is spread over is the inverse of the sum of their shares' squares. Bragg strength is the mean of the three largest |⟨exp(ik·r)⟩|², and crystal-like atoms are counted by Steinhardt's q₆, each for the more ordered of the cations and the anions. A cell that passed 0.35 or 25% was dropped.", "known_errors": "In one cell of InGaZnO₄, Γ alone gave gaps within 0.05 eV (1.1%) of this mesh's in r²SCAN, TASK, HSE06, PBE0, DD-RSH-CAM and G₀W₀, and finer meshes raised r²SCAN's ε∞ by 0.4%. G₀W₀'s gap there, at Γ, was 21% wider from HSE06 than from r²SCAN. Before any ageing, eight cells of InGaZnO₄ that were three times as large had mean gaps at Γ 11 ± 4% narrower in r²SCAN and 7 ± 2% in HSE06 than eight of this size (with standard errors). So the gap isn't converged in size, probably since a larger cell holds a deeper tail state. In r²SCAN those cells were 1.3 ± 0.8% denser, and their mean bonds 0.1 to 0.2% longer. For ten cells drawn at random across the films, r²SCAN in VASP (at 600 eV, with its own PAW datasets) gave gaps at Γ 1.2 to 2.7% narrower than our DFT code's, and pressures of 0.8 to 1.1 GPa, which our DFT code's stiffnesses turn into 0.8 to 1.2% more volume. With harder datasets, at 750 eV and Γ alone, one of them had −0.6 GPa.", "lab_check": "Against measured films, r²SCAN's densities of InGaZnO₄, In₂O₃ and Ga₂O₃ were 2.3% off and the peaks of six bond lengths 0.9% (root mean squares), within our bars of 5 and 2%. Ten measured gaps, of eight compositions from In:Ga:Zn 1:0:1 to Ga₂O₃, were compared with the nearest of ours. On average HSE06's were 21% too narrow, which misses our bar of 15%, r²SCAN's 56%, TASK's 25% and those of G₀W₀ on r²SCAN 6%, while HISS's were 8% too wide, DD-PBE0's 9% and DD-RSH-CAM's 34%. A measured gap is an extrapolated onset, which leaves out the tail states that set these. HSE06's changes with composition were off by 18% of the measured changes (0.14 eV), within our bar of 50%. With no bar set, for InGaZnO₄ and Ga₂O₃ the root of DD-PBE0's ε∞ was 3 to 5% under the refractive index at 620 to 980 nm, and that ε∞ with the ions' part was 1 and 10% over the static permittivity. The masses and edges weren't checked.", "cell": 2, "structure_in_r²SCAN": {"cube's_side_Å": 13.5484, "positions_Å": ["In 1.076 9.512 13.314", "In 5.605 2.577 13.294", "In 12.288 9.284 2.969", "In 3.754 4.374 1.663", "In 5.516 6.216 12.036", "In 3.532 8.925 8.210", "In 11.502 9.020 8.061", "In 2.518 2.918 11.231", "In 12.470 12.229 1.215", "In 3.899 11.301 0.339", "In 2.683 6.091 9.645", "In 5.763 5.299 4.953", "In 12.127 12.078 4.705", "In 0.016 1.287 6.520", "In 2.925 2.767 4.651", "In 3.423 13.105 7.974", "In 9.158 10.748 4.963", "In 10.594 5.929 8.542", "In 1.835 7.194 3.161", "In 5.505 1.607 6.667", "In 7.824 10.056 8.293", "In 6.232 6.393 8.757", "In 6.920 12.106 13.496", "In 11.216 3.677 6.011", "In 5.897 2.089 3.171", "In 11.258 9.040 13.011", "In 3.017 0.668 1.734", "In 1.094 9.641 5.657", "In 10.126 6.424 3.251", "In 10.625 2.397 9.007", "In 7.078 8.312 3.464", "In 9.200 10.374 1.412", "In 12.636 11.359 10.934", "In 12.868 6.666 0.644", "In 1.388 13.012 12.777", "In 0.299 4.432 3.416", "In 9.636 6.362 0.143", "In 8.287 7.513 6.363", "In 7.821 3.732 6.946", "In 1.688 10.758 2.683", "In 6.713 11.963 3.045", "In 5.691 9.487 11.379", "In 4.333 8.063 1.288", "In 2.533 6.202 6.313", "In 11.266 3.681 0.770", "In 8.066 1.254 11.724", "In 3.824 12.595 4.275", "In 0.092 7.752 10.555", "In 0.312 0.865 9.724", "In 12.062 5.059 11.564", "In 8.397 4.445 11.340", "In 4.912 0.024 11.490", "In 9.145 0.386 5.931", "In 5.453 3.023 9.742", "In 2.738 11.105 10.301", "In 1.967 5.743 12.970", "In 4.318 9.120 5.038", "In 10.872 12.282 8.354", "In 0.512 2.586 0.149", "In 7.736 0.185 8.875", "In 0.485 11.855 7.960", "In 6.799 5.470 1.345", "In 13.404 4.394 8.623", "In 8.493 7.946 10.532", "In 12.485 6.886 5.729", "In 9.130 11.119 11.248", "In 6.162 11.452 6.213", "In 2.647 3.119 7.959", "In 11.977 1.746 3.380", "In 8.929 3.471 3.571", "In 11.332 0.656 12.051", "In 9.339 0.745 1.619", "O 4.937 2.470 4.932", "O 1.638 2.653 6.234", "O 13.187 11.314 3.056", "O 9.745 3.938 7.621", "O 9.172 6.026 10.114", "O 2.320 10.954 12.284", "O 10.245 4.826 4.567", "O 1.219 1.346 11.695", "O 2.728 0.833 3.830", "O 1.101 2.802 9.399", "O 3.680 8.027 3.363", "O 3.809 4.842 5.526", "O 8.000 10.139 3.129", "O 10.798 10.527 3.772", "O 5.394 10.884 4.348", "O 7.092 11.977 7.974", "O 12.757 12.779 12.651", "O 11.916 7.478 9.400", "O 0.051 11.365 6.004", "O 0.910 7.495 12.658", "O 10.814 12.272 10.632", "O 12.539 10.681 8.881", "O 11.198 5.681 1.529", "O 9.563 0.654 13.094", "O 4.677 13.073 6.288", "O 12.323 2.659 7.573", "O 4.450 2.185 11.588", "O 12.585 13.411 8.000", "O 1.488 0.284 7.827", "O 11.270 13.547 2.318", "O 7.823 12.444 4.974", "O 7.343 3.835 4.917", "O 9.892 10.407 8.342", "O 2.438 11.030 8.148", "O 12.221 5.355 7.077", "O 7.710 6.043 12.883", "O 6.384 0.518 12.983", "O 2.793 9.537 1.115", "O 3.723 12.898 9.993", "O 2.345 3.655 13.261", "O 0.534 6.034 2.149", "O 5.265 4.714 0.080", "O 13.399 4.813 13.168", "O 6.268 7.433 1.825", "O 7.796 7.948 8.408", "O 8.668 5.240 2.127", "O 7.797 2.002 2.485", "O 5.000 9.791 6.929", "O 0.789 8.968 3.626", "O 1.840 8.054 9.434", "O 12.122 2.350 12.981", "O 5.323 11.457 12.161", "O 0.923 6.140 4.886", "O 5.549 4.534 2.880", "O 7.107 5.796 6.888", "O 9.706 0.503 8.131", "O 11.933 1.390 10.260", "O 13.036 8.639 6.609", "O 7.864 9.688 6.159", "O 12.800 3.231 4.704", "O 8.127 12.894 10.793", "O 0.822 12.355 10.286", "O 8.284 12.485 1.681", "O 0.469 5.598 10.435", "O 12.810 0.465 4.803", "O 5.455 0.044 3.272", "O 2.641 8.296 6.280", "O 12.877 8.746 1.025", "O 13.051 9.533 11.762", "O 7.475 3.054 12.637", "O 5.020 8.170 12.881", "O 3.166 12.159 2.234", "O 10.216 4.548 12.625", "O 9.853 8.280 1.069", "O 11.559 4.358 9.703", "O 8.261 10.631 13.090", "O 10.327 2.566 2.220", "O 4.473 2.278 1.508", "O 5.738 11.089 1.342", "O 2.276 3.819 3.017", "O 3.061 6.326 1.204", "O 13.026 3.087 1.978", "O 11.024 10.856 0.552", "O 2.674 10.758 4.655", "O 6.376 7.523 10.625", "O 4.065 1.595 8.166", "O 5.918 7.488 4.986", "O 5.964 3.442 7.764", "O 1.089 0.754 0.960", "O 1.745 5.147 7.900", "O 6.379 4.850 10.366", "O 3.530 3.979 9.676", "O 6.367 1.166 10.094", "O 4.223 9.717 9.978", "O 10.432 12.216 6.026", "O 11.799 7.472 3.883", "O 10.051 2.003 4.981", "O 7.532 1.347 6.939", "O 3.464 5.941 11.557", "O 8.757 7.528 4.335", "O 4.210 6.822 8.282", "O 7.544 9.954 10.379", "O 11.512 6.954 12.532", "O 10.004 9.175 11.330", "O 0.795 11.388 0.744", "O 8.985 2.602 10.315", "O 3.488 13.347 13.250", "O 10.346 7.426 7.016"], "greatest_shear_stress_from_being_held_cubic_GPa": 2.0}, "network_in_r²SCAN": {"percent_of_atoms_by_their_number_of_bonds": {"In": {"4": 3, "5": 57, "6": 39, "7": 1}, "O": {"3": 42, "4": 57, "5": 1}}, "bonds'_quartiles_Å": {"In–O": [2.097, 2.152, 2.222]}, "percent_of_linked_polyhedra_that_share": {"a corner": 70, "an edge": 30, "a face": 0}, "radius_of_a_cell's_widest_void_to_the_nuclei_Å": 2.4, "Bragg_strength": 0.15, "percent_of_crystal-like_atoms": 8, "mean_Bader_charges_e": {"In": 1.93, "O": -1.29}}, "edge_states_in_HSE06": {"highest_filled": {"atoms_that_it_is_spread_over": 14, "percent_on": {"In": 7, "O": 93}}, "lowest_empty": {"atoms_that_it_is_spread_over": 169, "percent_on": {"In": 48, "O": 52}}}, "warnings_on_these_values": ["permittivities: soft_polar_mode"], "values": {"gap, in eV": {"r²SCAN": 1.09, "TASK": 2.01, "HSE06": 2.04, "HISS": 2.96, "DD-PBE0": 2.66, "DD-RSH-CAM": 3.36, "G₀W₀ on r²SCAN": 2.23}, "valence edge against a reference at the O atoms, in eV": {"r²SCAN": -10.57, "TASK": -11.13, "HSE06": -11.28, "HISS": -12.32, "DD-PBE0": -11.65, "DD-RSH-CAM": -12.38}, "conduction edge against a reference at the O atoms, in eV": {"r²SCAN": -9.48, "TASK": -9.12, "HSE06": -9.24, "HISS": -9.36, "DD-PBE0": -8.98, "DD-RSH-CAM": -9.02}, "electron's effective mass, in m₀": {"r²SCAN": 0.189, "TASK": 0.239, "HSE06": 0.213}, "optical permittivity ε∞": {"r²SCAN": 4.49, "DD-PBE0": 4.08}, "ions' part of the static permittivity": {"r²SCAN": 11.9}, "density, in g/cm³": {"r²SCAN": 6.67}, "mean In–O bond, in Å": {"r²SCAN": 2.172}, "mean number of bonds of In": {"r²SCAN": 5.39}, "mean number of bonds of O": {"r²SCAN": 3.59}}, "ageing_in_r²SCAN": {"trials": 512, "of_which_lowered_the_cell": 2, "lower_forms_taken": 2, "each_cell's_fall_in_energy_eV": [0.14], "like_trials_afterwards_at_random_sites": 24, "falls_of_over_0.04_eV_in_those": []}, "note_on_the_runs": "A run of the ageing, or of its test, holds dozens to hundreds of relaxations, of which only the longest gives the steps and atoms below. A figure in a warning there is one run's.", "run_times": ["anneals by molecular dynamics, and relaxations with a learned potential, and not DFT, 3 runs (180 atoms): 175 to 1,115 s each on one shared H100.", "r²SCAN relaxation of the atoms and the volume, in our DFT code, 2 runs (180 atoms): 11 s each on one H200.", "r²SCAN relaxations that age the cell, in our DFT code, 2 runs (179 atoms): 591 to 1,212 s each on one H200.", "permittivities by perturbation theory, in r²SCAN and then DD-PBE0, in our DFT code (180 atoms): 219 s on one H200.", "single points in r²SCAN, TASK, HSE06, HISS, DD-PBE0, DD-RSH-CAM, with the search for lower states, in our DFT code (180 atoms): 223 s on one H200.", "G₀W₀ on r²SCAN, in our DFT code (180 atoms): 47 s on one H200.", "effective masses by perturbation theory, in r²SCAN, TASK and HSE06, in our DFT code (180 atoms): 24 s on one H200.", "r²SCAN relaxations that test the cell's ageing, in our DFT code (179 atoms): 86 s on one H200."]}